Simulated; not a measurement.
{"formula": "Ni5Cu2Zn", "space_group": "I4/mmm", "property": "plasma frequency and Fermi velocity", "method": {"name": "r²SCAN", "program": "The DFT code and BoltzTraP2 26.3.1", "known_error": "In our tests on 28 metals, its plasma frequencies missed the measured ones by 13% in the median and were mostly too high, most of all in the magnets Fe and FeSn, at 1.7 and 2.6 times the measured."}, "notes": ["BoltzTraP2 interpolated the bands from 1470 irreducible k-points. The sums over the Fermi surface are at 300 K, without spin–orbit coupling. The plasma frequency is Drude's, unscreened. All electrons are taken to have one mean free path λ, which isn't calculated. Correlations that make electrons heavier are left out.", "These are the figures of the magnetic order that is given, and can change much with that order.", "The remaining notes are on the crystal's structure and ground state.", "r²SCAN can give a metal moments that are too large, or that the real one lacks, and can choose the wrong order."], "caution": "The crystal's structure or ground state is in some doubt; see the notes after the results.", "structure": {"cell": {"a": 3.541, "c": 13.978}, "sites": [["Ni", "2a", 0, 0, 0], ["Ni", "8g", 0, 0.5, 0.1243], ["Cu", "4e", 0, 0, 0.2501], ["Zn", "2b", 0, 0, 0.5]], "relaxed_in": "r²SCAN", "starting_structure": "a calculated one from the Alexandria database"}, "values": {"plasma_frequency_eV": 4.78, "rms_fermi_velocity_1e5_m_per_s": 3.68, "resistivity_times_mean_free_path_1e-16_ohm_m2": 9.76, "lowest_plasma_frequency_eV": 4.55, "highest_plasma_frequency_eV": 4.9, "resistivity_times_mean_free_path_along_best_axis_1e-16_ohm_m2": 9.04, "resistivity_times_mean_free_path_along_worst_axis_1e-16_ohm_m2": 11.6, "spin_polarisation_of_current_percent": 37}, "ground_state": {"method": "r²SCAN", "program": "dft", "energy_above_hull_meV_per_atom": 38, "magnetic_order": "ferromagnetic", "kind_of_order_is_decided_in_this_method": false}, "notes_on_the_results": {"notes": ["The plasma frequency is 4.90 eV in the ab plane and 4.55 along c, with a root mean square of 4.78.", "The resistivity times λ is 9.04 × 10⁻¹⁶ Ω m² in the ab plane and 11.6 along c, with a harmonic mean of 9.76.", "The mean plasma frequency is 3.95 eV for the majority spin and 2.69 eV for the minority spin, which add in squares. In these sums the two spins have 0.18 and 0.53 states per eV and atom, with root-mean-square velocities of 5.97 and 2.40 × 10⁵ m/s. With one relaxation time, the current's spin polarisation is 37%, in favour of the majority spin.", "The remaining notes are on the crystal's structure and ground state.", "The magnetic order is undecided, since the lowest states are too close to rank with confidence."]}, "run_times": {"this_property": ["r²SCAN single point with band energies, 10 runs (8 atoms, 1,024 k-points, spin-polarised): from 13 s (bands at 87 k-points) to 25 s (bands at 490 k-points) on 16 vCPUs (AMD EPYC), summing to 3.4 min.", "BoltzTraP2, band interpolation and Boltzmann transport, 4 runs (8 atoms): from 27 s (18 bands, 212 irreducible k-points) to 44 s (18 bands, 87 irreducible k-points) on 4 vCPUs (AMD EPYC), summing to 2.5 min.", "Together these used 64 vCPU-minutes."]}}